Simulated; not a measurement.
{"material": "amorphous Hf₆₂Al₃₈ oxide", "family": "optical oxide films and glasses", "design": {"base": "Hf", "second": "Al", "second_percent": 38, "third": null, "third_percent": 0, "fourth": null, "fourth_percent": 0}, "nominal_atomic_percent": {"Al": 13.52, "Hf": 22.06, "O": 64.41}, "method": "One cell of this glass, which learned potentials quenched from the melt and DFT then relaxed. One cell's values scatter about the glass's. Springs kept the hot anions from pairing. So fast a quench leaves more disorder than a real glass has, and the composition may really crystallise or unmix. VASP then calculated the cells in r²SCAN+rVV10 at one k-point, without spin. A cell counts as relaxed if no force is over 0.15 eV/Å. A learned potential proposes how the ions follow a strain or a field, and directions in which it slides are pinned. That can leave one cell's modulus a fifth too high. The moduli are Voigt's averages, an upper bound. Neighbours are counted within 1.32 times the cation's usual distance to its three nearest anions, and their means are over the cations. The mean bond length averages each kind of bond's median. The formation energy is from the elements' crystals and molecules, whose runs had their own cutoff and k-meshes, with no correction. The electrons' responses are plain r²SCAN's. The spectrum is of independent electrons on a finer mesh, with the empty bands raised by HSE06's shift. Tauc's line is fitted where α is 30,000 to 200,000 per cm, and no gap is given where it ends well below the cells' lowest transitions. The index is at 633 nm, from ε∞ in a finite field, with that spectrum's dispersion.", "check_against_measurements": {"summary": "Against measurements on dense films and bulk glasses of oxides and oxynitrides, this method's mean error, and its root-mean-square error in a change, were: density 1% low and 5% (45 cases); Young's modulus 18% low and 21% (29 cases); index 1% high and 3% (34 cases); dielectric constant κ 3% low and 37% (76 cases); Tauc gap 13% low and 23% (31 cases, and 1 with no value). Over amorphous materials of all sorts, they were 1% high and 2% for 50 bond lengths, and 1% high and 13% for 53 coordination numbers. No formation energy or thermal conductivity was compared.", "properties": {"density": {"bar": "met", "least_change_taken_as_resolved": "12%"}, "Young's modulus": {"bar": "missed, with an error in a change of 21% (23% among films), against a bar of 11% and 64% for predicting no change", "least_change_taken_as_resolved": "26%"}, "refractive index": {"bar": "missed, with an error in a change of 4.1% among films, against a bar of 3.5% and 19% for predicting no change", "least_change_taken_as_resolved": "7%"}, "dielectric constant κ": {"bar": "missed, with an error in a change of 37% (45% among films), against a bar of 15% and 90% for predicting no change", "least_change_taken_as_resolved": "57%"}, "Tauc gap": {"bar": "missed, with an error in a change of 23%, against a bar of 9% and 39% for predicting no change", "least_change_taken_as_resolved": "26%"}, "mean bond length": {"bar": "missed, with an error in a change of 2.7% among films, against a bar of 2% and 22% for predicting no change", "least_change_taken_as_resolved": "4%"}, "mean coordination number": {"bar": "missed, with an error in a change of 13% (15% among films), against a bar of 10% and 69% for predicting no change", "least_change_taken_as_resolved": "17%"}}}, "atoms_in_the_cell": {"Al": 14, "Hf": 22, "O": 65}, "density_g_per_cm3": 7.491, "youngs_modulus_gpa": 149.491, "mean_coordination": 5.639, "mean_bond_length_angstrom": 2.005, "formation_energy_ev_per_atom": -3.553, "static_dielectric_constant": 16.452, "refractive_index": 1.965, "tauc_gap_ev": 5.68, "bulk_modulus_gpa": 154.629, "shear_modulus_gpa": 55.827, "electronic_dielectric_constant": 3.765, "hse06_gap_between_levels_at_gamma_ev": 5.188, "failures": [], "structure_from_the_learned_potential": {"cubic_cell_side_angstrom": 10.605, "positions_angstrom": {"Al": [[2.922, 4.874, 9.489], [8.159, 2.181, 5.016], [5.473, 2.408, 3.258], [3.941, 10.309, 1.707], [7.849, 4.844, 6.757], [10.535, 3.355, 3.587], [10.419, 6.302, 2.007], [4.932, 0.586, 6.912], [2.785, 1.353, 4.718], [1.122, 1.438, 2.011], [5.887, 10.502, 4.495], [9.333, 10.044, 3.899], [2.975, 0.174, 9.317], [9.068, 6.16, 9.35]], "Hf": [[0.285, 0.776, 6.498], [8.459, 2.757, 1.215], [7.577, 7.032, 1.238], [1.596, 9.139, 3.565], [6.053, 7.969, 6.225], [2.521, 4.145, 2.167], [8.543, 2.67, 8.505], [5.136, 2.44, 0.091], [1.056, 2.237, 9.662], [1.197, 3.826, 6.648], [8.184, 9.707, 7.889], [5.199, 9.04, 9.793], [4.818, 3.787, 5.876], [5.465, 5.942, 8.986], [10.096, 9.77, 0.661], [0.687, 8.723, 8.52], [6.985, 10.377, 1.59], [7.616, 5.117, 3.515], [2.616, 7.469, 0.814], [4.48, 7.222, 3.554], [9.833, 7.302, 5.997], [2.759, 6.647, 6.372]], "O": [[6.955, 9.818, 9.364], [1.009, 7.608, 2.223], [8.461, 5.797, 5.425], [10.206, 8.546, 4.468], [7.62, 10.084, 3.516], [3.247, 1.821, 9.81], [4.187, 0.27, 5.347], [3.484, 8.638, 2.38], [4.591, 4.301, 9.907], [8.53, 8.772, 1.395], [2.621, 7.789, 4.689], [1.7, 3.961, 8.691], [4.399, 7.139, 10.351], [3.577, 5.816, 8.139], [0.006, 2.431, 7.798], [0.854, 0.658, 0.378], [7.977, 8.002, 6.641], [5.209, 0.268, 2.855], [5.575, 8.719, 4.445], [2.28, 8.104, 7.595], [6.367, 10.08, 6.498], [6.259, 6.546, 2.791], [3.366, 5.972, 2.482], [1.016, 8.389, 10.455], [2.017, 2.015, 6.255], [4.058, 2.613, 4.392], [0.798, 5.991, 6.193], [6.084, 8.604, 1.039], [9.987, 7.141, 8.178], [6.19, 5.2, 7.189], [9.617, 6.33, 0.394], [1.669, 2.581, 3.451], [10.23, 9.402, 6.86], [2.176, 5.548, 0.32], [5.196, 0.375, 0.409], [10.444, 3.367, 5.337], [7.889, 3.129, 6.503], [5.997, 4.127, 4.221], [2.504, 0.333, 2.567], [9.388, 0.845, 5.018], [8.901, 6.583, 2.86], [5.05, 2.321, 7.138], [5.422, 7.835, 8.086], [8.715, 0.92, 7.569], [6.626, 2.07, 1.821], [1.47, 0.008, 4.982], [0.539, 4.852, 2.751], [7.73, 4.676, 1.519], [4.326, 3.078, 1.849], [8.777, 4.773, 8.264], [8.578, 3.332, 3.676], [10.136, 2.269, 2.221], [2.956, 4.563, 5.922], [4.726, 6.525, 5.491], [7.044, 2.689, 9.869], [9.728, 2.891, 10.156], [3.275, 9.559, 0.034], [4.322, 10.335, 8.326], [9.563, 9.578, 9.367], [8.603, 0.664, 0.801], [1.41, 0.21, 8.44], [10.604, 10.295, 2.659], [6.549, 1.598, 4.594], [1.659, 2.969, 0.866], [7.317, 6.546, 9.8]]}}, "structure_relaxed_by_dft": {"cubic_cell_side_angstrom": 10.581, "positions_angstrom": {"Al": [[2.919, 4.862, 9.465], [8.146, 2.173, 5.009], [5.455, 2.389, 3.255], [3.938, 10.283, 1.701], [7.842, 4.836, 6.739], [10.508, 3.334, 3.584], [10.393, 6.293, 2.011], [4.911, 0.587, 6.897], [2.775, 1.362, 4.727], [1.126, 1.432, 2.003], [5.881, 10.475, 4.481], [9.309, 10.015, 3.88], [2.967, 0.177, 9.305], [9.05, 6.152, 9.333]], "Hf": [[0.273, 0.788, 6.477], [8.447, 2.751, 1.206], [7.55, 7.016, 1.24], [1.603, 9.128, 3.559], [6.036, 7.95, 6.211], [2.509, 4.138, 2.173], [8.519, 2.664, 8.484], [5.122, 2.437, 0.1], [1.048, 2.234, 9.643], [1.176, 3.828, 6.645], [8.173, 9.677, 7.875], [5.192, 9.012, 9.767], [4.811, 3.803, 5.866], [5.458, 5.915, 8.967], [10.083, 9.74, 0.659], [0.695, 8.711, 8.489], [6.969, 10.358, 1.573], [7.602, 5.1, 3.501], [2.614, 7.453, 0.81], [4.478, 7.208, 3.538], [9.804, 7.293, 5.973], [2.749, 6.626, 6.345]], "O": [[6.965, 9.773, 9.378], [0.999, 7.604, 2.219], [8.446, 5.78, 5.401], [10.194, 8.528, 4.445], [7.594, 10.049, 3.506], [3.248, 1.823, 9.795], [4.171, 0.259, 5.335], [3.479, 8.62, 2.372], [4.58, 4.293, 9.901], [8.505, 8.761, 1.384], [2.623, 7.774, 4.674], [1.695, 3.953, 8.672], [4.388, 7.111, 10.324], [3.582, 5.786, 8.105], [10.574, 2.425, 7.791], [0.871, 0.649, 0.372], [7.958, 7.976, 6.62], [5.196, 0.288, 2.847], [5.56, 8.698, 4.426], [2.296, 8.084, 7.577], [6.345, 10.05, 6.49], [6.244, 6.515, 2.785], [3.35, 5.964, 2.472], [1.015, 8.37, 10.423], [2.014, 2.019, 6.261], [4.045, 2.615, 4.392], [0.784, 5.972, 6.194], [6.045, 8.577, 1.06], [9.952, 7.141, 8.161], [6.184, 5.196, 7.166], [9.603, 6.327, 0.397], [1.663, 2.566, 3.457], [10.197, 9.371, 6.831], [2.17, 5.531, 0.322], [5.192, 0.369, 0.404], [10.401, 3.3, 5.335], [7.867, 3.126, 6.485], [5.987, 4.115, 4.211], [2.502, 0.332, 2.558], [9.354, 0.828, 4.999], [8.877, 6.583, 2.862], [5.036, 2.323, 7.121], [5.41, 7.809, 8.068], [8.675, 0.918, 7.535], [6.608, 2.077, 1.816], [1.461, 0.017, 4.978], [0.531, 4.844, 2.764], [7.72, 4.681, 1.5], [4.304, 3.062, 1.855], [8.765, 4.766, 8.248], [8.557, 3.314, 3.654], [10.123, 2.268, 2.205], [2.931, 4.551, 5.893], [4.719, 6.492, 5.472], [7.023, 2.68, 9.847], [9.705, 2.887, 10.134], [3.27, 9.533, 0.037], [4.317, 10.315, 8.314], [9.566, 9.601, 9.336], [8.59, 0.67, 0.798], [1.41, 0.206, 8.415], [0.001, 10.291, 2.65], [6.538, 1.592, 4.584], [1.659, 2.962, 0.867], [7.301, 6.536, 9.773]]}}, "run_times": ["melt and quench on the learned potential PET-MAD-S 1.6 (with VASP's single points, to correct its pressure), 4 runs (101 to 104 atoms): 3,769 to 8,519 s each on 4 vCPUs (AMD EPYC, Intel Xeon).", "r²SCAN+rVV10 relaxation in VASP, 6 runs (101 to 104 atoms): 342 to 562 s each on 16 vCPUs (AMD EPYC, Intel Xeon).", "r²SCAN response to a field in VASP, 4 runs (101 to 104 atoms): 656 to 1,629 s each on 16 vCPUs (AMD EPYC, Intel Xeon).", "r²SCAN+rVV10 force constants in VASP, 4 runs (101 to 104 atoms): 468 to 982 s each on 16 vCPUs (AMD EPYC, Intel Xeon).", "r²SCAN+rVV10 elastic constants in VASP, 6 runs (101 to 104 atoms): 790 to 1,553 s each on 16 vCPUs (AMD EPYC, Intel Xeon).", "HSE06 levels in VASP, 4 runs (101 to 104 atoms): 134 to 232 s each on 16 vCPUs (AMD EPYC, Intel Xeon).", "r²SCAN optical spectrum in VASP, 4 runs (101 to 104 atoms): 490 to 878 s each on 16 vCPUs (AMD EPYC, Intel Xeon).", "melt and quench on the learned potential PET-MAD-S 1.6, 2 runs (104 atoms): 3,423 to 3,674 s each on 4 vCPUs (Intel Xeon)."]}